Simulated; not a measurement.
{"formula": "La4RuGe3", "space_group": "Pmm2", "property": "plasma frequency and Fermi velocity", "method": {"name": "r²SCAN", "program": "The DFT code and BoltzTraP2 26.3.1", "known_error": "In our tests on 28 metals, its plasma frequencies missed the measured ones by 13% in the median and were mostly too high, most of all in the magnets Fe and FeSn, at 1.7 and 2.6 times the measured."}, "notes": ["BoltzTraP2 interpolated the bands from 660 irreducible k-points. The sums over the Fermi surface are at 300 K, without spin–orbit coupling. The plasma frequency is Drude's, unscreened. All electrons are taken to have one mean free path λ, which isn't calculated. Correlations that make electrons heavier are left out.", "These are the figures of the magnetic order that is given, and can change much with that order.", "The remaining notes are on the crystal's structure and ground state.", "r²SCAN can give a metal moments that are too large, or that the real one lacks, and can choose the wrong order."], "caution": "The crystal's structure or ground state is in some doubt; see the notes after the results.", "values": {"plasma_frequency_eV": 1.76, "rms_fermi_velocity_1e5_m_per_s": 2.53, "resistivity_times_mean_free_path_1e-16_ohm_m2": 43.1, "lowest_plasma_frequency_eV": 0.75, "highest_plasma_frequency_eV": 2.25, "resistivity_times_mean_free_path_along_best_axis_1e-16_ohm_m2": 28.8, "resistivity_times_mean_free_path_along_worst_axis_1e-16_ohm_m2": 186}, "structure": {"cell": {"a": 4.23, "b": 4.562, "c": 10.834}, "sites": [["La", "1a", 0, 0, 0], ["La", "1b", 0, 0.5, 0.4546], ["La", "1c", 0.5, 0, 0.687], ["La", "1d", 0.5, 0.5, 0.1877], ["Ru", "1a", 0, 0, 0.2209], ["Ge", "1b", 0, 0.5, 0.7524], ["Ge", "1c", 0.5, 0, 0.3839], ["Ge", "1d", 0.5, 0.5, 0.9019]], "relaxed_in": "r²SCAN", "starting_structure": "a calculated one from the Alexandria database"}, "ground_state": {"method": "r²SCAN", "program": "dft", "energy_above_hull_meV_per_atom": 109, "magnetic_order": "antiferromagnetic", "kind_of_order_is_decided_in_this_method": false}, "notes_on_the_results": {"notes": ["The plasma frequency is 2.25 eV along a, 1.92 along b and 0.75 along c, with a root mean square of 1.76. On their own k-mesh, these sums have 0.49 states per eV and atom at the Fermi level.", "The resistivity times λ is 28.8 × 10⁻¹⁶ Ω m² along a, 33.8 along b and 186 along c, with a harmonic mean of 43.1.", "The remaining notes are on the crystal's structure and ground state.", "The crystal's relaxation moved far from the starting structure.", "The magnetic order is undecided, since the lowest states are too close to rank with confidence."]}, "run_times": {"this_property": ["r²SCAN single point with band energies, 8 runs (16 atoms, 216 k-points, spin-polarised): from 61 s (bands at 51 k-points) to 4.5 min (bands at 320 k-points) on 16 vCPUs (AMD EPYC), summing to 24 min.", "BoltzTraP2, band interpolation and Boltzmann transport, 4 runs (16 atoms): from 4 s (22 bands, 51 irreducible k-points) to 9 s (22 bands, 660 irreducible k-points) on 4 vCPUs (AMD EPYC), summing to 22 s.", "Together these used 6.3 vCPU-hours."]}}